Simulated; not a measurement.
{"formula": "SrCoGe2", "space_group": "R-3m", "property": "relaxed structure and formation energy", "method": {"name": "r²SCAN", "program": "dft", "known_error": "On magnetic metals in our tests, it missed measured formation enthalpies by 0.08 eV per atom and volumes by 2% on average. Its competing phases and elements may have used any of our builds. Put on one zero, their energies agreed within 0.13 meV per atom in nine of ten, but about one magnetic run in fifty ended in another state."}, "notes": ["A learned potential took the relaxation's first steps, and DFT finished it. No distortion of lower symmetry was looked for, except any that an order of spins or orbitals brings, so the crystal may be unstable against one.", "The hull is built from a list of measured and predicted phases of these elements, in the same method. Most of those were relaxed by a learned potential and then loosely by DFT, which in a few left the potential's cell as it was.", "In our tests the cohesive energies of 22 transition metals missed by 0.4 eV per atom on average, and a compound carries its elements' errors in proportion.", "The states at the Fermi level are averaged over about 0.1 eV.", "The formation energy is relative to fcc Sr (ferromagnetic in r²SCAN, unlike the real metal; the moments lower that metal by about 8 meV per Sr atom), ferromagnetic fcc Co (lower in r²SCAN than its usual form) and diamond Ge.", "r²SCAN puts the magnetic metals Cr, Fe and Co too low in energy beside many of their compounds, so one that has been made can seem unstable, most of all where that element is among its competing phases. In our tests, the formation energies of CoSb, Co₂P, Zr₂Co, HfCo₂, FeGe, FeSi and Cr₃Si lay about 0.1 to 0.2 eV per atom above measured ones, but those of Pt's alloys with Cr or Fe (CrPt₃, FePt, FePt₃ and Fe₃Pt) lay about as far below.", "r²SCAN can give a metal moments that are too large, or that the real one lacks, and can choose the wrong order."], "values": {"formation_energy_eV_per_atom": -0.355, "energy_above_hull_meV_per_atom": 86, "cohesive_energy_eV_per_atom": 3.92, "band_gap_eV": 0.0, "states_at_fermi_level_per_eV_per_atom": 0.56, "unenhanced_sommerfeld_coefficient_mJ_per_K2_per_mol_of_atoms": 1.33, "density_g_per_cm3": 6.02, "volume_Å3_per_atom": 20.12, "magnetic_order": "ferromagnetic", "kind_of_order_is_decided_in_this_method": true, "net_moment_μB_per_formula_unit": 0.93, "dimensions_of_bonding": 3, "is_polar": false, "nearest_neighbours_Å": {"Co–Ge": 2.44, "Sr–Ge": 3.16}, "neighbours": {"Sr": "6 Ge at 3.16 Å [2 more Ge at 3.55 Å]", "Co": "6 Ge at 2.44 Å", "Ge": "3 Co at 2.44 Å, 3 Ge at 2.73 Å and 3 Sr at 3.16 Å [1 more Sr at 3.55 Å]"}, "shortest_distances_of_other_pairs_Å": {"Sr–Co": 3.68}, "lowest_mixture_of_other_formulas": [{"formula": "SrCo2Ge2", "space_group": "I4/mmm", "share_of_atoms": 0.625, "formation_energy_eV_per_atom": -0.362, "structure_is_from": "the Materials Project"}, {"formula": "SrGe2", "space_group": "P-3m1", "share_of_atoms": 0.375, "formation_energy_eV_per_atom": -0.572, "structure_is_from": "the Materials Project"}], "energy_above_that_mixture_meV_per_atom": 86}, "structure": {"cell": {"a": 4.043, "c": 17.053}, "sites": [["Sr", "3a", 0, 0, 0], ["Co", "3b", 0, 0, 0.5], ["Ge", "6c", 0, 0, 0.2082]], "relaxed_in": "r²SCAN", "before_relaxation": {"source": "a calculated one from the Alexandria database", "space_group": "R-3m", "cell": {"a": 4.062, "c": 17.121}, "sites": [["Sr", "3a", 0, 0, 0], ["Co", "3b", 0, 0, 0.5], ["Ge", "6c", 0, 0, 0.2093]]}}, "notes_on_the_results": {"notes": ["Another structure of this formula, one built by analogy with a form of SrNiGe₂, in space group Cmcm, lies 23 meV per atom below the crystal. That structure has a formation energy of −0.378 eV per atom and 19.6 Å³ per atom, and is listed with 8 atoms in its primitive cell. On its own mesh of k-points, that structure's gap is zero in r²SCAN."]}, "run_times": {"relaxation_and_ground_state": ["The learned potential PET-OMat, first guess at the structure, which DFT may not use (4 atoms): 8 s on 4 vCPUs (AMD EPYC).", "r²SCAN single point, 8 runs: from 5 s (4 atoms, 108 k-points, spin-polarised) to 24 s (4 atoms, 1,600 k-points, spin-polarised, light settings) on 4 vCPUs (Intel Xeon), summing to 1.7 min.", "r²SCAN single point, 4 runs (spin-polarised): from 20 s (16 atoms, 400 k-points, light settings) to 2.0 min (16 atoms, 800 k-points) on 16 vCPUs, summing to 3.2 min.", "r²SCAN relaxation (4 atoms, 500 k-points, spin-polarised, 5 steps): 29 s on 4 vCPUs (Intel Xeon).", "r²SCAN relaxation, 4 runs (spin-polarised): from 12 s (4 atoms, 3,200 k-points, 5 steps) to 52 s (16 atoms, 120 k-points, 6 steps) on 16 vCPUs, summing to 2.2 min.", "r²SCAN single point with band energies (4 atoms, 3,200 k-points, bands at 264 k-points, spin-polarised): 25 s on 16 vCPUs (Intel Xeon).", "Together these used 1.7 vCPU-hours."]}}